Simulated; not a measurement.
{"fragment": "Mo(PhEt)2", "formula": "MoC16H20", "abbreviations": {"PhEt": "ethylbenzene, C8H10"}, "face": "Mo(110)", "about": "Part of a network of reactions for the thermal atomic layer deposition of Mo on itself. The slab was cut from the crystal at rev-vdW-DF2's lattice (a = 3.149 Å), and is 6.7 Å thick, with its lowest 50% of atoms held. In rev-vdW-DF2's tests of this slab with Cl, CO and an adatom, a finer k-mesh than the energies' moved an energy of adsorption by up to 0.03 eV (1.5%), a wider cell (where the site was the same) by 0.02 eV (0.8%), and more held layers by 0.02 eV (0.9%), where the percentages are of those energies' mean size. ", "method": "Plane-wave PAW DFT. rev-vdW-DF2 made the structures and vibrations, from starts that learned potentials proposed, and r²SCAN+rVV10, optB88-vdW and RPBE are single points on those structures. optB88-vdW is close kin to rev-vdW-DF2, so their agreement shows little, and RPBE has no dispersion, so it binds large fragments too weakly. A star marks what is adsorbed. Each fragment is alone in its cell on a clean face, where a film that grows is crowded and rough. Energies are electronic, with no zero-point energy unless they say so. The slab is Mo100, with its lowest 50 atoms held, in a cell of 1.75 nm² by 27.5 Å, with a dipole correction. Its k-mesh is 2×2 shifted for structures and 3×3 for energies, which are extrapolated from a Gaussian smearing of 0.2 eV. Each energy had a search for lower electronic states. rev-vdW-DF2's also tested for a magnet, and the other methods have spin only where it found one. Free molecules and solids were relaxed in rev-vdW-DF2 too, in cells and meshes of their own, and each method has one cutoff for them and the slab. Atoms count as bonded within 1.22 times the sum of their covalent radii plus 0.1 Å, and hollows of different stacking aren't told apart. Wavenumbers are with the slab held still, so by the reduced mass the stretch of a bond to one of its atoms is too low, by up to about half where that atom is much the lighter.", "search": "The learned potential PET-MAD relaxed 64 starts, which were made by bringing the free molecule down onto the face, so a form that lies behind a barrier isn't among them. It then tried 32 changes to the lowest. Another learned potential relaxed 96 more starts. DFT relaxed 4 of the proposed structures. Its metal stayed off the slab. ", "known_errors": ["Against 9 binding energies of H, O and small molecules on Ru, Rh and Ir, derived from measurements, the mean absolute error was 0.33 eV (29% of the mean size) in rev-vdW-DF2, 0.49 (43%) in r²SCAN+rVV10, 0.33 (29%) in optB88-vdW and 0.29 (25%) in RPBE. In rev-vdW-DF2, all of them were too strong. RPBE's error is mostly that of NH₃ and two alkanes, which it binds too weakly or not at all. In rev-vdW-DF2, 7 differences between them of over 0.2 eV (0.61 on average) were 25% off, and 100% had the right sign. So rev-vdW-DF2 missed our pass mark (0.2 eV and 25%, with differences under 50% off and 85% right in sign). Trends between faces are barely tested. No measured case had a halogen, a precursor or a large ligand, or was on Mo or a compound.", "In all 26 whole reactions that were checked against tabulated enthalpies (of metal halides, carbonyls and RuO₄), all four methods put the way from the gaseous precursor to the film too far uphill, by a mean 1.6 to 1.9 eV a molecule (47% to 57% of the mean size). Their spread doesn't show this error, and how it's shared among the steps is unknown.", "A random 75 early fragments were searched again, about three times as hard and from another seed. In rev-vdW-DF2 that found a state over 0.1 eV lower (3% of a mean formation energy) in 6 of them, by at most 0.8 eV. The larger ones among them had had about 50 to 65 starts on PET-MAD, where later ones have 112."], "adsorption_energy_eV": {"reaction": "Mo(PhEt)2(g) → Mo(PhEt)2*", "rev-vdW-DF2": -2.2, "r²SCAN+rVV10": -2.51, "optB88-vdW": -2.11, "RPBE": 0.21, "range": "2.72 eV, 155% of their mean size (0.40 eV without RPBE)", "signs": "differ, but only by RPBE's"}, "formation_energy_eV": {"reaction": "Mo(solid) + 16 CH4(g) → Mo(PhEt)2* + 22 H2(g)", "rev-vdW-DF2": 14.15, "r²SCAN+rVV10": 15.97, "optB88-vdW": 14.16, "RPBE": 19.02, "range": "4.87 eV, 31% of their mean size (1.82 eV without RPBE)", "signs": "agree"}, "desorption": {"about": "Whole, by detailed balance with an ideal gas, assuming that every collision sticks with no barrier, on 15 sites a nm². It may react sooner. The adsorbate's atoms vibrate harmonically on a rigid slab, with imaginary modes and those under 50 cm⁻¹ raised to that, which understates the entropy of what is loosely bound.", "°C": [200, 300, 400], "rev-vdW-DF2_zero_point_change_on_adsorbing_eV": -0.15, "free_energy_of_adsorption_at_10_Pa_eV": {"rev-vdW-DF2": [-0.86, -0.56, -0.27], "r²SCAN+rVV10": [-1.18, -0.88, -0.59], "optB88-vdW": [-0.77, -0.47, -0.18]}, "log10_rate_constant_per_s": {"rev-vdW-DF2": [-5.5, -1.3, 1.5], "r²SCAN+rVV10": [-8.9, -4.1, -0.8], "optB88-vdW": [-4.5, -0.5, 2.2], "range": [4.4, 3.6, 3.0]}, "unbound_at_this_structure_or_too_weakly_bound_for_a_rate_in": ["RPBE"]}, "in_rev-vdW-DF2": {"bonded": "C to 1 Mo (×3); C to 3 Mo; C to 2 Mo", "bonds_to_the_slab_Å": {"C10–Mo(s)": [2.32], "C12–Mo(s)": [2.45, 2.51, 2.59], "C14–Mo(s)": [2.24], "C16–Mo(s)": [2.56, 2.64], "C18–Mo(s)": [2.38]}, "own_bonds_Å": {"C2–C6": 1.52, "Mo1–C9": 2.25, "C6–C9": 1.51, "Mo1–C10": 2.3, "C9–C10": 1.45, "Mo1–C12": 2.48, "C10–C12": 1.5, "Mo1–C14": 2.18, "C12–C14": 1.49, "Mo1–C16": 2.36, "C14–C16": 1.47, "Mo1–C18": 2.33, "C9–C18": 1.46, "C16–C18": 1.47, "C20–C24": 1.53, "Mo1–C27": 2.31, "C24–C27": 1.51, "Mo1–C28": 2.24, "C27–C28": 1.43, "Mo1–C30": 2.27, "C28–C30": 1.44, "Mo1–C32": 2.31, "C30–C32": 1.41, "Mo1–C34": 2.23, "C32–C34": 1.42, "Mo1–C36": 2.27, "C27–C36": 1.42, "C34–C36": 1.44}, "bader_charge_e": -0.63, "bader_charges_e": {"Mo1": 1.12, "C2": 0.03, "C6": 0.06, "C9": -0.14, "C10": -0.31, "C12": -0.32, "C14": -0.34, "C16": -0.24, "C18": -0.27, "C20": 0.03, "C24": 0.06, "C27": -0.08, "C28": -0.15, "C30": -0.12, "C32": -0.1, "C34": -0.14, "C36": -0.13}, "work_function_eV": {"clean": 4.84, "with_it": 3.77}, "d_band_centre_of_the_bonded_atoms_when_clean_eV": -0.2, "largest_move_of_a_slab_atom_Å": 0.14, "wavenumbers_cm-1": "36 45 47 65 74 93 95 108 116 135 167 185 203 231 239 249 254 269 292 333 347 358 360 376 401 422 438 452 491 499 531 535 545 606 608 641 683 690 704 730 748 762 787 803 823 828 843 851 873 888 913 950 958 975 989 992 1002 1008 1021 1047 1055 1061 1069 1112 1119 1127 1161 1184 1190 1213 1247 1256 1263 1288 1300 1320 1336 1354 1358 1367 1376 1384 1393 1418 1426 1434 1440 1440 1448 1457 1472 2568 2695 2912 2917 2939 2942 2944 2972 2986 2987 3003 3017 3018 3047 3075 3079 3083 3084 3093 3103", "poses_and_their_eV_above_it_on_the_structures_mesh": [["C to 1 Mo (×3); C to 3 Mo; C to 2 Mo", 0.0], ["C to 1 Mo (×3); C to 2 Mo; C to 3 Mo", 0.03], ["C to 1 Mo (×4); C to 3 Mo", 0.19], ["C to 1 Mo (×4); C to 3 Mo; C to 2 Mo", 0.23]], "structure_Å": "Mo1 0.00 0.00 4.09; C2 3.93 0.30 3.72; H3 4.26 -0.49 3.03; H4 3.50 -0.17 4.61; H5 4.82 0.87 4.01; C6 2.92 1.24 3.05; H7 3.45 1.72 2.17; H8 2.70 2.11 3.70; C9 1.61 0.61 2.65; C10 0.46 1.46 2.38; H11 0.49 2.51 2.69; C12 -0.84 0.87 1.93; H13 -1.72 1.52 2.18; C14 -1.05 -0.57 2.26; H15 -2.06 -0.98 2.39; C16 0.14 -1.42 2.22; H17 0.03 -2.49 2.46; C18 1.46 -0.82 2.48; H19 2.26 -1.49 2.80; C20 -3.04 -2.63 4.74; H21 -2.70 -3.36 5.49; H22 -4.07 -2.90 4.47; H23 -2.42 -2.74 3.85; C24 -3.01 -1.20 5.28; H25 -3.50 -0.52 4.57; H26 -3.60 -1.14 6.21; C27 -1.64 -0.63 5.59; C28 -1.47 0.79 5.59; H29 -2.32 1.43 5.40; C30 -0.19 1.37 5.89; H31 -0.08 2.46 5.92; C32 0.93 0.54 6.14; H33 1.91 0.98 6.32; C34 0.80 -0.87 5.98; H35 1.67 -1.52 6.10; C36 -0.50 -1.46 5.76; H37 -0.59 -2.54 5.69; Mo(s) 0.67 1.66 0.08; Mo(s) -1.10 -0.90 0.05; Mo(s) -2.10 1.73 0.01; Mo(s) 1.66 -0.96 0.11"}, "run_times": ["a search for a fragment's poses with the learned potential PET-MAD (137 atoms): 719 s on 16 vCPUs (AMD EPYC).", "relaxations with a learned potential, and not DFT (137 atoms): 29 s on one shared H100.", "rev-vdW-DF2 relaxation of a slab, 5 runs (100 to 137 atoms): 112 to 2,016 s each on 16 vCPUs (AMD EPYC).", "rev-vdW-DF2 single point on a slab, with a search for lower electronic states, 2 runs (100 atoms): 46 to 698 s each on 16 vCPUs (AMD EPYC).", "r²SCAN+rVV10 single point on a slab, with a search for lower electronic states, 2 runs (100 to 137 atoms): 342 to 392 s each on 16 vCPUs (AMD EPYC).", "optB88-vdW single point on a slab, with a search for lower electronic states, 2 runs (100 to 137 atoms): 82 to 176 s each on 16 vCPUs (AMD EPYC).", "RPBE single point on a slab, with a search for lower electronic states, 2 runs (100 to 137 atoms): 78 to 99 s each on 16 vCPUs (AMD EPYC).", "a run of the DFT code that needed more memory (137 atoms): 280 s on 16 vCPUs (AMD EPYC).", "rev-vdW-DF2 single point on a slab, with a search for lower electronic states (137 atoms): 392 s on 32 vCPUs (AMD EPYC).", "rev-vdW-DF2 force constants of an adsorbate by finite differences in the DFT code, 7 runs (137 atoms): 1,111 to 1,408 s each on 16 vCPUs (AMD EPYC)."]}